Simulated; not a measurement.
{"formula": "MnV3Sb2(PO4)6", "space_group": "P1", "property": "orbital make-up of the electronic states", "method": {"name": "r²SCAN+U (U = 1.7 eV on Mn and 1 eV on V), with Löwdin's projections of the states", "program": "our DFT code", "known_error": "In our tests on eleven compounds of Cr to Ni, VASP's U, which acts on other orbitals than our DFT code's, gave the d states 1 to 9 points more of the valence edge, in one made the lowest empty state another band's, and moved the d states' centre up by up to 0.4 eV and the anion's p down by up to 0.6 in the five where those were compared, while another choice of orbitals often changes a share by 10 to 60% of itself."}, "notes": ["Our DFT code projects the states on free atoms' orbitals, made orthogonal by Löwdin's method, and our own script averages over energy, so counts and shares are approximate.", "A shell's centre is the mean energy of the middle 80% of its filled states, over all its element's atoms, and its marks are the means around their 10% and 90% points. Its count includes its share of the bonds, so a formally empty shell has one too.", "What a shell has below the lowest energy that is counted, as in the 2s bands of N, O and F, is left out, so its count can be short.", "Energies are from the valence-band top, and states are counted down to −12 eV, or −17 for Sb 5s. A shell may have gaps between its marks, so its centre is a mean and needn't be a level. Weight in a distant band can pull a mark far out, and the centre too.", "The U lowers the filled states of the shell that it acts on and raises the empty ones, so these figures depend on its size.", "The shares of the highest filled and the lowest empty state are means over any states that are degenerate with them. Those within 0.3 eV can differ, since a flatter band nearby can outweigh that state.", "The rest of the states lies in shells that aren't named, such as most elements' outer s, or in no orbital, as between the atoms. Most metals' empty p shells aren't projected on, so their neighbours' counts and shares take in part of that weight.", "These states are calculated without spin–orbit coupling, which would split Sb 5p.", "The remaining notes are on the crystal's structure and ground state.", "In our tests on oxides, the gap in r²SCAN with a U missed measured ones by 0.5 eV on average, and was about as often too wide as too narrow.", "r²SCAN+U can choose the wrong magnetic order, or give one to a crystal that really has none.", "With a U, an order of the d orbitals can distort a crystal far more than it really does."], "caution": "The crystal's structure or ground state is in some doubt; see the notes after the results.", "values": {"filled_shells": {"Mn 3d": {"electrons_per_atom": 5.2, "centre_eV": -2.27, "lower_mark_eV": -5.3, "upper_mark_eV": -0.5}, "V 3d": {"electrons_per_atom": 3.0, "centre_eV": -3.0, "lower_mark_eV": -7.8, "upper_mark_eV": -0.1}, "Sb 5s": {"electrons_per_atom": 1.7, "centre_eV": -7.75, "lower_mark_eV": -11.9, "upper_mark_eV": -2.5}, "Sb 5p": {"electrons_per_atom": 1.3, "centre_eV": -5.67, "lower_mark_eV": -8.8, "upper_mark_eV": -2.7}, "P 3p": {"electrons_per_atom": 1.1, "centre_eV": -6.65, "lower_mark_eV": -8.5, "upper_mark_eV": -3.7}, "O 2p": {"electrons_per_atom": 5.0, "centre_eV": -4.59, "lower_mark_eV": -8.2, "upper_mark_eV": -2.1}}, "shares_within_0.3_eV_of_the_valence_band_top_percent": {"V 3d": 72, "O 2p": 23, "P 3p": 1, "Mn 3d": 1, "the rest": 2}, "shares_within_0.3_eV_of_the_conduction_band_bottom_percent": {"V 3d": 71, "O 2p": 23, "Sb 5p": 1, "P 3p": 1, "Mn 3d": 1, "the rest": 3}, "shares_of_the_highest_filled_state_percent": {"V 3d": 69, "O 2p": 27, "P 3p": 1, "Mn 3d": 1, "the rest": 2}, "shares_of_the_lowest_empty_state_percent": {"V 3d": 72, "O 2p": 22, "Sb 5p": 2, "P 3p": 1, "the rest": 3}, "other_spins_edge_below_the_valence_band_top_eV": 1.62, "other_spins_edge_above_the_conduction_band_bottom_eV": 0.98, "top_and_bottom_have_opposite_spins": false}, "structure": {"cell": {"a": 8.521, "b": 8.526, "c": 8.989, "alpha": 90.22, "beta": 118.18, "gamma": 119.86}, "sites": [["Mn", "1a", 0, 0, 0], ["V", "1a", 0.3851, 0.1956, 0.5792], ["V", "1a", 0.3881, 0.6962, 0.0834], ["V", "1a", 0.993, 0.4982, 0.4897], ["Sb", "1a", 0.7212, 0.8593, 0.5813], ["Sb", "1a", 0.7321, 0.3674, 0.0944], ["P", "1a", 0.1733, 0.7951, 0.2659], ["P", "1a", 0.1836, 0.8846, 0.7711], ["P", "1a", 0.4688, 0.5899, 0.7691], ["P", "1a", 0.4737, 0.3834, 0.2668], ["P", "1a", 0.8833, 0.2991, 0.7653], ["P", "1a", 0.8886, 0.0948, 0.2712], ["O", "1a", 0.0412, 0.592, 0.2923], ["O", "1a", 0.0668, 0.7227, 0.6002], ["O", "1a", 0.0766, 0.4596, 0.932], ["O", "1a", 0.0987, 0.1544, 0.441], ["O", "1a", 0.2554, 0.5363, 0.5974], ["O", "1a", 0.2809, 0.9494, 0.4314], ["O", "1a", 0.3129, 0.855, 0.939], ["O", "1a", 0.3142, 0.2115, 0.1024], ["O", "1a", 0.3174, 0.0734, 0.7539], ["O", "1a", 0.3446, 0.7956, 0.2519], ["O", "1a", 0.4583, 0.5531, 0.2447], ["O", "1a", 0.4754, 0.6307, 0.9356], ["O", "1a", 0.491, 0.3499, 0.4367], ["O", "1a", 0.5053, 0.4364, 0.7544], ["O", "1a", 0.6447, 0.7795, 0.7654], ["O", "1a", 0.6735, 0.2413, 0.7442], ["O", "1a", 0.7021, 0.4526, 0.2903], ["O", "1a", 0.7048, 0.9121, 0.2582], ["O", "1a", 0.8443, 0.2557, 0.2921], ["O", "1a", 0.8757, 0.3437, 0.5948], ["O", "1a", 0.891, 0.1013, 0.1042], ["O", "1a", 0.8962, 0.1205, 0.7614], ["O", "1a", 0.9872, 0.8673, 0.7659], ["O", "1a", 0.9956, 0.7833, 0.0969]], "relaxed_in": "r²SCAN+U (U = 1.7 eV on Mn and 1 eV on V)", "starting_structure": "a calculated one from the Materials Project"}, "ground_state": {"method": "r²SCAN+U", "program": "our DFT code", "energy_above_hull_meV_per_atom": 63, "magnetic_order": "ferromagnetic"}, "notes_on_the_results": {"notes": ["The remaining notes are on the crystal's structure and ground state.", "The crystal's relaxation began in space group R3 with 36 atoms in the primitive cell, and didn't keep that symmetry.", "The electrons with a U may settle in several states, and this is the lowest that a search found in this cell."]}, "run_times": {"this_property": ["Our DFT code, r²SCAN+U single point with density of states (36 atoms, 80 k-points, 576-point k-mesh for the density of states, spin-polarised): 19 min on 16 vCPUs (AMD EPYC)."]}}